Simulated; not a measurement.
{"formula": "CaAu6", "space_group": "C2/c", "property": "plasma frequency and Fermi velocity", "method": {"name": "r²SCAN", "program": "The DFT code and BoltzTraP2 26.3.1", "known_error": "In our tests on 28 metals, its plasma frequencies missed the measured ones by 13% in the median and were mostly too high, most of all in the magnets Fe and FeSn, at 1.7 and 2.6 times the measured."}, "notes": ["BoltzTraP2 interpolated the bands from 4513 irreducible k-points. The sums over the Fermi surface are at 300 K, without spin–orbit coupling. The plasma frequency is Drude's, unscreened. All electrons are taken to have one mean free path λ, which isn't calculated. Correlations that make electrons heavier are left out."], "structure": {"cell": {"a": 7.772, "b": 7.822, "c": 9.131, "beta": 101.03}, "sites": [["Ca", "4e", 0, 0.1914, 0.25], ["Au", "8f", 0.0985, 0.4338, 0.6347], ["Au", "8f", 0.1515, 0.1825, 0.87], ["Au", "8f", 0.1964, 0.0778, 0.5825]], "relaxed_in": "r²SCAN", "starting_structure": "a calculated one from the Open Quantum Materials Database"}, "values": {"plasma_frequency_eV": 4.84, "rms_fermi_velocity_1e5_m_per_s": 7.55, "resistivity_times_mean_free_path_1e-16_ohm_m2": 17.4, "lowest_plasma_frequency_eV": 4.4, "highest_plasma_frequency_eV": 5.58, "resistivity_times_mean_free_path_along_best_axis_1e-16_ohm_m2": 13.9, "resistivity_times_mean_free_path_along_worst_axis_1e-16_ohm_m2": 19.9}, "ground_state": {"method": "r²SCAN", "program": "dft", "energy_above_hull_meV_per_atom": 0, "magnetic_order": "none"}, "notes_on_the_results": {"notes": ["The plasma frequency is 5.58 eV at 16° from c, 4.43 at 16° from the normal to the bc plane and 4.40 along b, with a root mean square of 4.84. On their own k-mesh, these sums have 0.31 states per eV and atom at the Fermi level.", "The resistivity times λ is 13.9 × 10⁻¹⁶ Ω m² at 16° from c, 19.8 at 16° from the normal to the bc plane and 19.9 along b, with a harmonic mean of 17.4."]}, "run_times": {"this_property": ["r²SCAN single point with band energies, 17 runs (14 atoms, 192 k-points): from 16 s (bands at 86 k-points) to 68 s (bands at 644 k-points) on 16 vCPUs, summing to 11 min.", "BoltzTraP2, band interpolation and Boltzmann transport, 4 runs (14 atoms, 6 bands): from 7 s (86 irreducible k-points) to 23 s (1,638 irreducible k-points) on 4 vCPUs (AMD EPYC), summing to 49 s.", "BoltzTraP2, band interpolation and Boltzmann transport (14 atoms, 6 bands, 4,513 irreducible k-points): 55 s on 32 vCPUs (Intel Xeon).", "Together these used 3.6 vCPU-hours."]}}